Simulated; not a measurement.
{"material": "amorphous SiO₂/largely crystalline HfO₂ with an oxide layer of 75% Zr and 25% Pb", "family": "dipole layers between amorphous silica and largely crystalline hafnia", "design": {"dopant": "Zr", "codopant": "Pb", "share": 25}, "added_cations_1e14_per_cm2": {"Pb": 1.81, "Zr": 5.44}, "method": "Learned potentials made this structure. NEP89 quenched the two films, and PET-MAD relaxed them, and then, with every mass set to 25 u, melted the middle of the stack at 5000 K, held it at 3200 K for 4.5 ps, cooled it to 1400 K in 9 ps and then to 100 K, and relaxed it. r²SCAN at 500 eV (PAW, Γ point, dipole correction) then relaxed it for up to 12 steps, towards 0.12 eV/Å. Atoms tagged 0 stayed where the potentials put them, and those tagged 2 moved as one body. The undoped stacks' and crystalline oxides' values were calculated beforehand in the DFT code, with the same PAW files. A threshold shift is the vacuum step of a blank, which is the same stack with a layer of HfO₂, less this stack's.", "check_against_measurements": "This method missed its check: for six elements, differences between mean shifts were 0.32 V off, where 0.25 was allowed and predicting no change gives 0.44. That supports a large change's direction, and not its size. The other quantities are unchecked. No measured shift was compared for Pb. No measured shift was compared for Zr.", "limits": "There is no silicon channel, gate metal or fixed charge, and the layer was put at the interface by hand. The potentials have no explicit long-range electrostatics. PET-MAD's energies favour large dipoles more than r²SCAN's do, so it probably exaggerates differences between layers. The slab's free faces can set its gap. The melt's height is fixed by an assumed volume for each oxide, which the added thickness mostly repeats.", "note": "This is one small glass. Its step scatters from glass to glass by 0.6 to 1.2 V, depending on the layer, so only the mean of many is a prediction. A state's shares are as the DFT code divides it among the atoms, and another division would give other shares.", "zero_of_the_shifts": "The blank only adds HfO₂ to HfO₂, which should shift nothing, yet its vacuum step lies 0.26 ± 0.05 V from that of the stack with no layer, for an unknown cause. So the zero of these shifts is unsure by about that much, and those from the blank were mostly more negative than the measured ones. This layer's mean shift is negative from the blank and positive from the stack with no layer, so the calculation doesn't show which way it moves a threshold.", "threshold_shift_of_all_cells_V": {"mean": -0.246, "standard_error": 0.059, "cells": 128, "mean_from_the_stack_with_no_layer": 0.019}, "r2SCAN": {"vacuum_step_hafnia_less_silica_eV": -1.204, "slab_gap_eV": 4.114, "highest_filled_state_shares": {"O": 0.94, "Si": 0.01, "Hf": 0.02, "Zr": 0.02, "Pb": 0.02}, "lowest_empty_state_shares": {"O": 0.39, "Si": 0.01, "Hf": 0.11, "Zr": 0.07, "Pb": 0.42}, "threshold_shift_V": -0.72, "largest_force_left_eV_per_angstrom": 0.103, "dopants": {"Pb": {"effective_coordination_number": 3.37, "oxygen_bond_angstrom": 2.367, "share_of_its_oxygens_on_Si": 0.5, "share_of_its_oxygens_on_Hf": 0.5}, "Zr": {"effective_coordination_number": 5.42, "oxygen_bond_angstrom": 2.093, "share_of_its_oxygens_on_Si": 0.28, "share_of_its_oxygens_on_Hf": 0.6}}, "Si_O_Si_bridges": 44, "oxygens_on_one_Si": 8, "O_O_bonds": 0}, "structure_from_the_learned_potentials": {"cell_angstrom": [10.5, 10.5, 29.0], "elements": "O O O O O Si O Si O O O O Si O Si O Si O Si O O O O Si O Si Si Si O Si O O O Si O Si Si O Si Si O O Si O O Si O Si O O O O O O O Si Si O O O O Si O O O O O O Si O O Si O O O O Hf O Hf Hf Hf Hf O O O O O O O Hf O O O O O O Hf O Hf Hf O O O O O O Hf O O O O Hf O Hf O O O Hf O Hf O O O O Hf O O O O O Hf Hf Hf O O Hf Hf O O Hf O Hf Hf Hf O O O O O Zr Zr Zr O O O O O O O Pb Zr Zr Pb Zr O O", "tags": "1110100010101001100111111110100100011111110100100011001110100000010000101121112222212122212111212212111121221121212122222211221222121111121121121111111111111111111111", "positions_angstrom": [[4.213, 1.872, 10.294], [2.638, 7.804, 9.865], [6.088, 6.328, 11.833], [7.817, 4.798, 7.912], [0.234, 4.452, 12.439], [1.522, 1.25, 6.161], [5.402, 3.393, 7.655], [4.64, 0.647, 6.292], [7.068, 0.501, 12.319], [2.52, 8.545, 5.341], [3.94, 4.378, 9.717], [1.077, 5.396, 6.642], [4.485, 0.515, 9.414], [9.558, 6.74, 7.873], [8.636, 4.002, 6.756], [9.203, 1.174, 9.156], [2.303, 7.254, 11.355], [3.071, 0.876, 6.047], [10.462, 2.067, 8.515], [7.401, 8.569, 11.416], [5.296, 9.164, 12.791], [7.557, 6.693, 9.674], [3.618, 0.575, 13.687], [10.168, 5.575, 11.421], [8.852, 1.028, 14.239], [4.542, 9.876, 14.106], [6.309, 9.738, 11.671], [1.106, 8.886, 6.058], [8.826, 6.416, 12.029], [4.436, 5.568, 5.66], [0.708, 10.421, 5.598], [0.435, 2.467, 10.052], [4.964, 9.688, 5.659], [10.241, 6.297, 6.454], [1.336, 2.779, 5.556], [8.539, 1.056, 12.682], [4.774, 5.578, 12.431], [8.672, 2.446, 11.742], [3.865, 3.321, 10.977], [9.628, 1.646, 10.674], [3.421, 6.147, 11.732], [9.558, 5.074, 9.974], [2.011, 4.146, 6.188], [0.894, 2.216, 13.694], [1.316, 8.785, 7.685], [4.153, 4.334, 8.14], [2.473, 3.184, 11.806], [5.995, 3.208, 6.131], [0.04, 7.7, 5.676], [4.352, 5.691, 7.281], [0.849, 6.599, 11.095], [2.354, 4.367, 14.265], [7.597, 3.036, 6.025], [9.241, 5.176, 5.786], [3.057, 10.231, 9.256], [1.516, 3.617, 13.111], [7.436, 6.967, 11.259], [9.753, 3.099, 7.497], [0.619, 8.276, 18.035], [5.626, 4.54, 5.266], [3.855, 8.33, 7.58], [4.02, 8.399, 5.95], [4.667, 7.1, 5.214], [5.421, 1.825, 5.527], [1.115, 1.322, 7.706], [5.542, 10.145, 10.294], [2.792, 3.655, 7.541], [5.012, 0.698, 7.877], [2.661, 8.774, 8.602], [3.067, 4.83, 5.146], [4.904, 3.991, 12.034], [8.626, 5.834, 8.842], [3.927, 8.48, 14.735], [5.342, 6.148, 16.328], [2.233, 2.083, 23.853], [7.617, 5.889, 18.24], [4.083, 9.522, 19.656], [5.692, 5.357, 20.001], [7.483, 8.48, 23.426], [2.231, 5.894, 22.33], [0.482, 8.482, 23.428], [0.483, 3.23, 23.428], [7.483, 7.007, 22.038], [7.319, 0.323, 18.035], [0.482, 9.732, 21.843], [1.078, 9.849, 14.755], [0.483, 1.759, 22.038], [5.734, 7.336, 23.852], [0.483, 4.482, 21.845], [5.728, 6.925, 18.155], [9.23, 9.774, 23.799], [7.118, 3.014, 18.323], [2.215, 5.726, 20.197], [1.95, 1.737, 16.553], [9.232, 2.083, 23.852], [1.982, 3.236, 19.48], [3.983, 8.48, 23.429], [7.482, 1.758, 22.038], [7.386, 9.715, 19.761], [5.732, 5.894, 22.33], [9.353, 7.034, 16.248], [4.616, 3.299, 16.323], [5.704, 0.321, 20.27], [5.944, 8.3, 19.708], [2.232, 7.334, 23.854], [4.001, 8.037, 18.164], [5.732, 0.645, 22.327], [9.232, 7.334, 23.853], [9.091, 0.464, 20.175], [9.07, 8.502, 19.478], [3.98, 4.48, 21.847], [1.889, 8.044, 14.61], [7.482, 9.731, 21.842], [2.244, 7.014, 18.303], [3.98, 9.73, 21.844], [9.474, 0.111, 16.643], [2.23, 9.775, 23.802], [2.232, 0.645, 22.328], [0.483, 7.008, 22.039], [9.232, 0.646, 22.327], [5.732, 2.084, 23.852], [5.732, 4.526, 23.804], [2.247, 8.443, 19.881], [9.252, 5.712, 20.207], [7.482, 3.23, 23.428], [3.983, 1.758, 22.039], [0.504, 5.658, 18.2], [3.982, 7.007, 22.042], [7.48, 4.481, 21.845], [2.229, 4.525, 23.805], [7.618, 4.462, 19.654], [9.233, 5.895, 22.329], [0.504, 9.568, 19.66], [6.953, 1.78, 15.954], [3.67, 5.399, 18.028], [2.476, 1.562, 18.451], [3.81, 4.381, 19.721], [9.232, 4.524, 23.801], [2.406, 0.392, 20.181], [9.092, 1.531, 18.244], [5.733, 9.776, 23.801], [0.434, 4.444, 19.771], [9.457, 6.978, 18.17], [3.982, 3.23, 23.429], [4.364, 2.674, 18.967], [2.287, 8.377, 12.515], [9.37, 3.214, 19.511], [6.695, 8.221, 16.89], [2.365, 6.731, 16.167], [5.993, 7.552, 15.033], [7.644, 10.331, 15.844], [0.4, 1.193, 15.491], [4.667, 5.857, 14.014], [5.686, 10.132, 15.204], [7.866, 8.824, 14.466], [4.096, 0.335, 18.036], [9.722, 0.344, 11.703], [0.525, 0.772, 18.58], [9.751, 2.663, 16.677], [1.926, 0.324, 12.336], [5.526, 1.886, 17.434], [3.689, 5.0, 15.731], [7.954, 3.752, 15.844], [9.041, 7.224, 14.346], [0.442, 6.968, 13.873], [7.338, 6.228, 14.388]]}, "structure_after_r2SCAN": {"cell_angstrom": [10.5, 10.5, 29.0], "elements": "O O O O O Si O Si O O O O Si O Si O Si O Si O O O O Si O Si Si Si O Si O O O Si O Si Si O Si Si O O Si O O Si O Si O O O O O O O Si Si O O O O Si O O O O O O Si O O Si O O O O Hf O Hf Hf Hf Hf O O O O O O O Hf O O O O O O Hf O Hf Hf O O O O O O Hf O O O O Hf O Hf O O O Hf O Hf O O O O Hf O O O O O Hf Hf Hf O O Hf Hf O O Hf O Hf Hf Hf O O O O O Zr Zr Zr O O O O O O O Pb Zr Zr Pb Zr O O", "tags": "1110100010101001100111111110100100011111110100100011001110100000010000101121112222212122212111212212111121221121212122222211221222121111121121121111111111111111111111", "positions_angstrom": [[4.202, 1.88, 10.282], [2.636, 7.769, 9.821], [5.926, 6.333, 11.639], [7.817, 4.798, 7.912], [0.175, 4.527, 12.369], [1.522, 1.25, 6.161], [5.402, 3.393, 7.655], [4.64, 0.647, 6.292], [6.902, 0.531, 12.268], [2.52, 8.545, 5.341], [3.957, 4.38, 9.714], [1.077, 5.396, 6.642], [4.447, 0.522, 9.4], [9.558, 6.74, 7.873], [8.636, 4.002, 6.756], [9.176, 1.152, 9.07], [2.204, 7.264, 11.291], [3.071, 0.876, 6.047], [10.462, 2.067, 8.515], [7.317, 8.559, 11.413], [5.207, 9.136, 12.784], [7.537, 6.725, 9.612], [3.556, 0.704, 13.398], [10.085, 5.643, 11.383], [8.689, 1.211, 14.124], [4.379, 10.007, 13.979], [6.212, 9.719, 11.65], [1.106, 8.886, 6.058], [8.693, 6.401, 11.97], [4.436, 5.568, 5.66], [0.708, 10.421, 5.598], [0.348, 2.464, 10.067], [4.964, 9.688, 5.659], [10.241, 6.297, 6.454], [1.336, 2.779, 5.556], [8.354, 1.147, 12.58], [4.645, 5.622, 12.352], [8.477, 2.487, 11.574], [3.835, 3.324, 10.967], [9.492, 1.654, 10.595], [3.244, 6.089, 11.67], [9.522, 5.059, 9.96], [2.011, 4.146, 6.188], [0.78, 2.3, 13.554], [1.316, 8.785, 7.685], [4.153, 4.334, 8.14], [2.404, 3.211, 11.721], [5.995, 3.208, 6.131], [0.04, 7.7, 5.676], [4.352, 5.691, 7.281], [0.712, 6.71, 11.006], [2.258, 4.463, 14.15], [7.597, 3.036, 6.025], [9.241, 5.176, 5.786], [3.02, 10.241, 9.243], [1.449, 3.682, 13.006], [7.32, 6.962, 11.184], [9.753, 3.099, 7.497], [0.422, 8.51, 17.804], [5.626, 4.54, 5.266], [3.855, 8.33, 7.58], [4.02, 8.399, 5.95], [4.667, 7.1, 5.214], [5.421, 1.825, 5.527], [1.115, 1.322, 7.706], [5.465, 10.096, 10.265], [2.792, 3.655, 7.541], [5.012, 0.698, 7.877], [2.661, 8.774, 8.602], [3.067, 4.83, 5.146], [4.822, 4.014, 12.066], [8.626, 5.834, 8.842], [3.711, 8.682, 14.666], [5.14, 6.417, 16.21], [2.03, 2.345, 23.62], [7.454, 6.071, 17.998], [3.879, 9.746, 19.446], [5.496, 5.609, 19.744], [7.279, 8.742, 23.193], [2.028, 6.156, 22.098], [0.279, 8.744, 23.196], [0.28, 3.492, 23.195], [7.28, 7.269, 21.805], [7.103, 0.574, 17.824], [0.278, 9.994, 21.611], [0.913, 10.034, 14.545], [0.28, 2.021, 21.805], [5.53, 7.598, 23.619], [0.28, 4.744, 21.612], [5.614, 7.18, 18.002], [9.027, 10.036, 23.566], [6.963, 3.218, 18.128], [2.017, 5.978, 19.971], [1.776, 1.97, 16.355], [9.028, 2.345, 23.619], [1.781, 3.474, 19.279], [3.78, 8.742, 23.196], [7.278, 2.02, 21.805], [7.186, 9.961, 19.546], [5.528, 6.156, 22.097], [9.182, 7.213, 16.024], [4.528, 3.526, 16.167], [5.508, 0.593, 20.027], [5.749, 8.55, 19.553], [2.029, 7.596, 23.621], [3.832, 8.205, 18.01], [5.528, 0.907, 22.094], [9.029, 7.596, 23.62], [8.877, 0.72, 19.947], [8.866, 8.754, 19.246], [3.777, 4.742, 21.614], [1.702, 8.204, 14.458], [7.278, 9.993, 21.609], [2.042, 7.233, 18.091], [3.777, 9.992, 21.612], [9.297, 0.298, 16.513], [2.026, 10.037, 23.569], [2.028, 0.907, 22.096], [0.279, 7.27, 21.806], [9.029, 0.908, 22.094], [5.529, 2.346, 23.62], [5.528, 4.788, 23.571], [2.033, 8.695, 19.654], [9.053, 5.964, 19.978], [7.279, 3.492, 23.196], [3.779, 2.02, 21.806], [0.296, 5.896, 17.976], [3.779, 7.269, 21.809], [7.277, 4.743, 21.612], [2.026, 4.787, 23.572], [7.44, 4.692, 19.44], [9.029, 6.157, 22.096], [0.297, 9.813, 19.422], [6.732, 1.969, 15.735], [3.366, 5.537, 17.789], [2.286, 1.804, 18.253], [3.603, 4.604, 19.496], [9.028, 4.786, 23.568], [2.209, 0.633, 19.959], [8.886, 1.792, 18.052], [5.529, 10.038, 23.568], [0.247, 4.699, 19.549], [9.261, 7.218, 17.943], [3.779, 3.492, 23.196], [4.157, 2.894, 18.763], [2.235, 8.416, 12.416], [9.19, 3.469, 19.292], [6.606, 8.45, 16.768], [2.161, 6.918, 15.982], [5.823, 7.786, 14.889], [7.473, 10.549, 15.685], [0.21, 1.37, 15.355], [4.542, 6.039, 13.897], [5.507, 10.261, 15.088], [7.707, 9.04, 14.312], [3.889, 0.54, 17.823], [9.538, 0.384, 11.654], [0.336, 1.034, 18.382], [9.531, 2.872, 16.453], [1.738, 0.391, 12.237], [5.368, 2.065, 17.296], [3.542, 5.183, 15.608], [7.698, 3.967, 15.629], [8.859, 7.434, 14.137], [0.259, 7.15, 13.682], [7.142, 6.459, 14.214]]}, "run_times": ["melt and quench of 2 cells with the learned potential PET-MAD, 64 runs (166 atoms): 2,293 to 5,320 s each on 4 vCPUs (AMD EPYC, Intel Xeon).", "r²SCAN relaxation, 128 runs (166 atoms): 128 to 1,080 s each on 16 vCPUs (AMD EPYC, Intel Xeon).", "HSE06 single point, 4 runs (166 atoms): 468 to 737 s each on 16 vCPUs (AMD EPYC, Intel Xeon)."]}